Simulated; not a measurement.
{"formula": "Ba2CuAu6In", "space_group": "C2/m", "property": "Bader charges", "method": {"name": "r²SCAN, with Bader's analysis of the density", "program": "our DFT code", "known_error": "In our tests on over 100 crystals, our DFT code's and VASP's mean charges of an element differed by 0.01 e in the median, and by about 0.3 e at most, in perchlorates, where our DFT code's match a calculation with all the electrons."}, "notes": ["Sites are numbered by element in the order of the structure's list, and are given only where an element's atoms differ by 0.05 e or more.", "A Bader charge is not an oxidation state: in a salt it's usually smaller, and in an alloy it also counts how the atoms share the space.", "Our own script averages the atoms' charges, and gives any maximum of the density on a bond between two like atoms of a non-metal or metalloid to those atoms.", "Electrons between the atoms, as in an electride, count as an atom's unless the density has a maximum there.", "The values leave out spin–orbit coupling."], "values": {"mean_charges_e": {"Ba": 1.43, "Cu": 0.25, "Au": -0.62, "In": 0.63}, "charges_of_unlike_sites_e": {"Au1": -0.55, "Au2": -0.66}, "mean_basin_volumes_Å3": {"Ba": 28.3, "Cu": 13.7, "Au": 27.6, "In": 20.1}}, "structure": {"cell": {"a": 12.253, "b": 6.424, "c": 8.288, "beta": 128.23}, "sites": [["Ba", "4i", 0.2597, 0, 0.7074], ["Cu", "2a", 0, 0, 0], ["Au", "4i", 0.2474, 0, 0.124], ["Au", "8j", 0.0286, 0.2242, 0.7741], ["In", "2d", 0, 0.5, 0.5]], "relaxed_in": "r²SCAN", "starting_structure": "a calculated one from the Alexandria database"}, "ground_state": {"method": "r²SCAN", "program": "our DFT code", "energy_above_hull_meV_per_atom": 77, "magnetic_order": "none"}, "run_times": {"this_property": ["Our DFT code, r²SCAN single point with Bader charges (10 atoms, 360 k-points): 21 s on 16 vCPUs (AMD EPYC)."]}}